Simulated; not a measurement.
{"material": "Sb(0001) on TiSi₂(111) (C54 structure)", "family": "metal films on silicides and a germanide", "design": {"metal": "Sb(0001)", "substrate": "TiSi2(111)"}, "interface": "Sb(0001) on TiSi₂(111) (C54 structure)", "metal_structure": "α-arsenic", "model": "A clean film on a clean face, at 0 K. It is strained to a common cell with at least six of its atoms to a layer, and never to a smaller one or a multiple of that, even where the two lattices match, so it usually meets the face at many different sites. The work of adhesion is the work to part them, or twice the metal's surface energy if that is less. The contact angle follows from it by the Young–Dupré equation.", "method": "r²SCAN+rVV10 with PAW at 450 eV, in the DFT code. The learned potential PET-MAD searched for the face's reconstruction and the film's placing, and DFT relaxed the lowest that it found, with the ceramic's lower half held and the film's outer layers rigid. There is no dipole correction. Each material's crystal and surface energy, and an insulator's band edges, were calculated once beforehand, and aren't among this design's timed runs.", "check_against_measurements": {"summary": "No measurement of wetting was found for these crystals, so the values are unchecked. On insulating oxides and halides, the same method's changes were 0.73 J/m² off, against 0.84 for predicting none.", "properties": {}}, "work_of_adhesion_J_per_m2": 0.6, "work_to_part_J_per_m2": 0.7, "work_to_part_before_sides_relax_J_per_m2": 0.79, "work_to_part_by_PET_MAD_J_per_m2": 0.55, "contact_angle_degrees": 0, "metal_surface_energy_J_per_m2": 0.3, "ceramic_surface_energy_mean_of_both_faces_J_per_m2": 1.87, "first_layer_above_highest_ceramic_atom_angstrom": 2.06, "first_layer_to_nearest_ceramic_atom": {"Sb–Si": {"least_angstrom": 2.82, "mean_angstrom": 2.98}, "Sb–Ti": {"least_angstrom": 2.87, "mean_angstrom": 3.4}}, "in_the_top_angstrom_of_a_cell_of_the_bare_face": "2 Si and 1 Ti", "area_angstrom2": 112.3, "film_principal_strains": [0.0182, -0.0287], "angle_as_laid_between_film_shortest_in_plane_bond_and_face_shortest_repeat_degrees": 9.1, "k_mesh": [4, 2, 1], "crystals": ["TiSi₂ is indexed in Fddd, with a = 4.771 Å, b = 8.210 Å, c = 8.514 Å, as DFT relaxed it. It started from the Crystallography Open Database's entry 1532210, which PET-MAD relaxed first.", "Sb is indexed in R-3m, with a = 4.328 Å, c = 11.344 Å, as DFT relaxed it. It started from the Crystallography Open Database's entry 9009655, which PET-MAD relaxed first."], "structure_relaxed_by_PET_MAD": {"cell_angstrom": [[5.946, 4.73, 0.0], [-11.846, 9.46, 0.0], [0.0, 0.0, 32.603]], "elements": ["Si", "Si", "Si", "Si", "Si", "Si", "Si", "Si", "Si", "Si", "Ti", "Ti", "Ti", "Ti", "Ti", "Ti", "Ti", "Ti", "Ti", "Ti", "Si", "Si", "Si", "Si", "Si", "Si", "Si", "Si", "Si", "Si", "Si", "Si", "Si", "Si", "Si", "Si", "Si", "Si", "Si", "Si", "Ti", "Ti", "Ti", "Ti", "Ti", "Ti", "Ti", "Ti", "Ti", "Ti", "Si", "Si", "Si", "Si", "Si", "Si", "Si", "Si", "Si", "Si", "Si", "Si", "Si", "Si", "Si", "Si", "Si", "Si", "Si", "Si", "Ti", "Ti", "Ti", "Ti", "Ti", "Ti", "Ti", "Ti", "Ti", "Ti", "Si", "Si", "Si", "Si", "Si", "Si", "Si", "Si", "Si", "Si", "Sb", "Sb", "Sb", "Sb", "Sb", "Sb", "Sb", "Sb", "Sb", "Sb", "Sb", "Sb", "Sb", "Sb", "Sb", "Sb", "Sb", "Sb", "Sb", "Sb", "Sb", "Sb", "Sb", "Sb", "Sb", "Sb", "Sb", "Sb", "Sb", "Sb", "Sb", "Sb", "Sb", "Sb", "Sb", "Sb", "Sb", "Sb", "Sb", "Sb", "Sb", "Sb"], "positions_angstrom": [[-6.022, 12.101, 5.5], [-2.473, 7.371, 5.5], [-7.221, 7.371, 5.5], [1.076, 2.64, 5.5], [2.275, 7.371, 5.5], [-4.743, 10.174, 6.138], [-1.194, 5.444, 6.138], [-5.942, 5.444, 6.138], [-9.491, 10.174, 6.138], [3.554, 5.444, 6.138], [-9.532, 7.714, 6.47], [-0.037, 7.714, 6.47], [-4.785, 7.714, 6.47], [3.512, 2.984, 6.47], [-1.236, 2.984, 6.47], [-2.414, 9.668, 7.251], [1.135, 4.938, 7.251], [-3.612, 4.938, 7.251], [-7.162, 9.668, 7.251], [-0.063, 0.208, 7.251], [-5.956, 11.876, 7.841], [-2.407, 7.145, 7.841], [-7.155, 7.145, 7.841], [1.142, 2.415, 7.841], [2.341, 7.145, 7.841], [-9.512, 9.083, 8.609], [-0.017, 9.083, 8.609], [-4.764, 9.083, 8.609], [3.533, 4.353, 8.609], [-1.215, 4.353, 8.609], [-3.642, 11.29, 8.888], [-0.093, 6.56, 8.888], [-4.841, 6.56, 8.888], [-8.39, 11.29, 8.888], [-1.292, 1.83, 8.888], [-5.999, 13.252, 9.843], [-2.45, 8.522, 9.843], [-7.198, 8.522, 9.843], [1.099, 3.791, 9.843], [-3.648, 3.791, 9.843], [-5.969, 10.711, 10.164], [-2.42, 5.981, 10.164], [-7.168, 5.981, 10.164], [1.129, 1.25, 10.164], [2.328, 5.981, 10.164], [-9.552, 7.901, 11.088], [-0.062, 7.898, 11.079], [-4.806, 7.898, 11.089], [3.489, 3.167, 11.08], [-1.259, 3.164, 11.077], [-3.565, 10.086, 11.4], [-0.02, 5.345, 11.378], [-4.768, 5.351, 11.39], [-8.313, 10.084, 11.394], [4.734, 5.344, 11.385], [-5.936, 12.066, 12.374], [-2.401, 7.33, 12.374], [-7.135, 7.335, 12.39], [1.153, 2.595, 12.373], [2.346, 7.325, 12.364], [-6.028, 9.573, 12.611], [-2.484, 4.827, 12.619], [-1.289, 9.569, 12.616], [-10.764, 9.563, 12.643], [2.272, 4.824, 12.629], [-3.621, 11.461, 13.408], [-0.08, 6.71, 13.35], [-4.82, 6.704, 13.407], [-8.377, 11.466, 13.372], [-1.281, 1.993, 13.345], [-8.359, 8.96, 14.008], [-4.824, 4.202, 13.953], [-3.623, 8.948, 13.972], [4.69, 4.218, 14.002], [-0.07, 4.207, 13.965], [-5.952, 10.879, 14.785], [-2.436, 6.101, 14.823], [-7.147, 6.098, 14.829], [1.122, 1.417, 14.85], [2.304, 6.12, 14.831], [-4.824, 13.138, 15.09], [-1.309, 8.374, 15.02], [-6.046, 8.401, 15.044], [2.257, 3.67, 15.069], [-2.506, 3.659, 15.037], [-3.532, 11.2, 15.782], [-0.039, 6.481, 15.681], [-4.736, 6.545, 15.789], [-8.299, 11.213, 15.714], [-1.252, 1.75, 15.665], [-0.686, 9.698, 17.658], [3.636, 10.261, 17.65], [-3.058, 12.924, 18.08], [1.106, 13.608, 17.876], [-5.424, 16.134, 17.848], [-1.293, 16.905, 18.102], [-9.793, 15.558, 17.718], [3.463, 12.7, 19.313], [1.65, 8.66, 19.078], [-4.924, 11.301, 19.621], [-0.744, 12.013, 19.524], [-7.492, 14.772, 19.431], [-3.212, 15.405, 19.676], [-5.872, 18.722, 19.122], [1.593, 11.092, 21.812], [-0.112, 7.038, 21.812], [-0.942, 14.471, 21.812], [-2.647, 10.416, 21.812], [-3.477, 17.85, 21.812], [-5.183, 13.795, 21.812], [-7.718, 17.174, 21.812], [-0.389, 9.515, 23.322], [3.852, 10.191, 23.322], [-2.924, 12.894, 23.322], [1.317, 13.57, 23.322], [-5.459, 16.273, 23.322], [-1.218, 16.948, 23.322], [-9.7, 15.597, 23.322], [3.575, 12.669, 25.593], [1.87, 8.614, 25.593], [-4.906, 11.317, 25.593], [-0.665, 11.993, 25.593], [-7.441, 14.696, 25.593], [-3.201, 15.372, 25.593], [-5.736, 18.75, 25.593], [1.593, 11.092, 27.104], [-0.112, 7.038, 27.104], [-0.942, 14.471, 27.104], [-2.647, 10.416, 27.104], [-3.477, 17.85, 27.104], [-5.183, 13.795, 27.104], [-7.718, 17.174, 27.104]]}, "structure_relaxed_by_DFT": {"cell_angstrom": [[5.946, 4.73, 0.0], [-11.846, 9.46, 0.0], [0.0, 0.0, 32.603]], "elements": ["Si", "Si", "Si", "Si", "Si", "Si", "Si", "Si", "Si", "Si", "Ti", "Ti", "Ti", "Ti", "Ti", "Ti", "Ti", "Ti", "Ti", "Ti", "Si", "Si", "Si", "Si", "Si", "Si", "Si", "Si", "Si", "Si", "Si", "Si", "Si", "Si", "Si", "Si", "Si", "Si", "Si", "Si", "Ti", "Ti", "Ti", "Ti", "Ti", "Ti", "Ti", "Ti", "Ti", "Ti", "Si", "Si", "Si", "Si", "Si", "Si", "Si", "Si", "Si", "Si", "Si", "Si", "Si", "Si", "Si", "Si", "Si", "Si", "Si", "Si", "Ti", "Ti", "Ti", "Ti", "Ti", "Ti", "Ti", "Ti", "Ti", "Ti", "Si", "Si", "Si", "Si", "Si", "Si", "Si", "Si", "Si", "Si", "Sb", "Sb", "Sb", "Sb", "Sb", "Sb", "Sb", "Sb", "Sb", "Sb", "Sb", "Sb", "Sb", "Sb", "Sb", "Sb", "Sb", "Sb", "Sb", "Sb", "Sb", "Sb", "Sb", "Sb", "Sb", "Sb", "Sb", "Sb", "Sb", "Sb", "Sb", "Sb", "Sb", "Sb", "Sb", "Sb", "Sb", "Sb", "Sb", "Sb", "Sb", "Sb"], "positions_angstrom": [[-6.022, 12.101, 5.5], [-2.473, 7.371, 5.5], [-7.221, 7.371, 5.5], [1.076, 2.64, 5.5], [2.275, 7.371, 5.5], [-4.743, 10.174, 6.138], [-1.194, 5.444, 6.138], [-5.942, 5.444, 6.138], [-9.491, 10.174, 6.138], [3.554, 5.444, 6.138], [-9.532, 7.714, 6.47], [-0.037, 7.714, 6.47], [-4.785, 7.714, 6.47], [3.512, 2.984, 6.47], [-1.236, 2.984, 6.47], [-2.414, 9.668, 7.251], [1.135, 4.938, 7.251], [-3.612, 4.938, 7.251], [-7.162, 9.668, 7.251], [-0.063, 0.208, 7.251], [-5.956, 11.876, 7.841], [-2.407, 7.145, 7.841], [-7.155, 7.145, 7.841], [1.142, 2.415, 7.841], [2.341, 7.145, 7.841], [-9.512, 9.083, 8.609], [-0.017, 9.083, 8.609], [-4.764, 9.083, 8.609], [3.533, 4.353, 8.609], [-1.215, 4.353, 8.609], [-3.642, 11.29, 8.888], [-0.093, 6.56, 8.888], [-4.841, 6.56, 8.888], [-8.39, 11.29, 8.888], [-1.292, 1.83, 8.888], [-5.999, 13.252, 9.843], [-2.45, 8.522, 9.843], [-7.198, 8.522, 9.843], [1.099, 3.791, 9.843], [-3.648, 3.791, 9.843], [-5.969, 10.711, 10.164], [-2.42, 5.981, 10.164], [-7.168, 5.981, 10.164], [1.129, 1.25, 10.164], [2.328, 5.981, 10.164], [-9.579, 7.896, 11.076], [-0.077, 7.894, 11.077], [-4.826, 7.891, 11.078], [3.464, 3.164, 11.068], [-1.278, 3.161, 11.071], [-3.579, 10.083, 11.403], [-0.036, 5.341, 11.374], [-4.781, 5.349, 11.389], [-8.332, 10.08, 11.389], [4.717, 5.339, 11.38], [-5.954, 12.064, 12.355], [-2.411, 7.338, 12.349], [-7.152, 7.338, 12.367], [1.143, 2.596, 12.356], [2.34, 7.332, 12.346], [-6.031, 9.541, 12.618], [-2.475, 4.813, 12.623], [-1.281, 9.555, 12.626], [-10.771, 9.537, 12.655], [2.274, 4.801, 12.636], [-3.64, 11.464, 13.422], [-0.064, 6.704, 13.357], [-4.829, 6.703, 13.41], [-8.37, 11.463, 13.376], [-1.255, 1.989, 13.35], [-8.387, 8.954, 14.004], [-4.838, 4.192, 13.976], [-3.645, 8.934, 13.974], [4.667, 4.209, 14.006], [-0.085, 4.2, 13.986], [-5.978, 10.866, 14.768], [-2.459, 6.094, 14.837], [-7.17, 6.087, 14.856], [1.109, 1.409, 14.855], [2.282, 6.112, 14.836], [-4.848, 13.132, 15.121], [-1.321, 8.365, 15.012], [-6.068, 8.409, 15.046], [2.256, 3.66, 15.079], [-2.512, 3.648, 15.03], [-3.547, 11.183, 15.788], [-0.051, 6.467, 15.679], [-4.749, 6.545, 15.778], [-8.281, 11.201, 15.718], [-1.264, 1.723, 15.662], [-0.724, 9.692, 17.67], [3.615, 10.237, 17.647], [-3.037, 12.951, 18.08], [1.105, 13.616, 17.901], [-5.361, 16.135, 17.838], [-1.254, 16.951, 18.111], [-9.767, 15.52, 17.705], [3.46, 12.679, 19.315], [1.632, 8.627, 19.044], [-4.897, 11.326, 19.626], [-0.75, 12.025, 19.528], [-7.456, 14.817, 19.441], [-3.167, 15.414, 19.686], [-5.869, 18.721, 19.099], [1.614, 11.108, 21.78], [-0.091, 7.054, 21.78], [-0.921, 14.487, 21.78], [-2.626, 10.432, 21.78], [-3.456, 17.866, 21.78], [-5.162, 13.811, 21.78], [-7.697, 17.19, 21.78], [-0.368, 9.531, 23.291], [3.873, 10.207, 23.291], [-2.903, 12.91, 23.291], [1.338, 13.586, 23.291], [-5.438, 16.289, 23.291], [-1.198, 16.965, 23.291], [-9.679, 15.613, 23.291], [3.596, 12.685, 25.562], [1.891, 8.63, 25.562], [-4.885, 11.333, 25.562], [-0.644, 12.009, 25.562], [-7.42, 14.712, 25.562], [-3.18, 15.388, 25.562], [-5.715, 18.767, 25.562], [1.614, 11.108, 27.072], [-0.091, 7.054, 27.072], [-0.921, 14.487, 27.072], [-2.626, 10.432, 27.072], [-3.456, 17.866, 27.072], [-5.162, 13.811, 27.072], [-7.697, 17.19, 27.072]]}, "work_of_adhesion_is_capped": "The calculated work to part is larger than the metal's own work of cohesion, so the work of adhesion is the latter. The work to part is the interface's, and a margin of under about 0.1 J/m² doesn't settle which would break first.", "run_times": ["search of a film's placings with PET-MAD (132 atoms): 86 s on 16 vCPUs (AMD EPYC).", "r²SCAN+rVV10 relaxation of a slab, 5 runs (42 to 132 atoms): 20 to 285 s each on 16 vCPUs (AMD EPYC, Intel Xeon)."]}